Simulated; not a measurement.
{"formula": "Bi2O3", "space_group": "P-42_1c", "property": "point defect", "of": {"defect": "interstitial H"}, "method": {"name": "HSE06 supercell at one k-point, with the atoms held where r²SCAN left them after a search in PBEsol, and corrected for its size", "program": "VASP 6.6.1, with our DFT code for the band gap and the permittivities, and pydefect 0.10.1 for the correction", "known_error": "Hydrogen's levels were 0.09 eV from measured ones on average in eight semiconductors."}, "notes": ["Charges from +1 to −1 were calculated, in a supercell of 60 atoms whose images lie 9.7 Å apart. There, at one mean-value k-point, away from Γ, VASP relaxed 13 defect structures with PBEsol, and then, with r²SCAN, the best at each charge that the defect held. A relaxation stops, often at its first step in the second functional, once it is predicted to gain under 4 meV more in the first or 8 meV in the second, and that gain is counted. One that runs out of steps may have up to 50 meV left. The size correction (after Kumagai and Oba) uses a static permittivity of 19 to 42 by axis.", "Only its likeliest places were calculated, so a lower one may have been missed. Only the nearest neighbours are listed, so longer bonds may be left out.", "A shallow level's depth isn't the hybrid's own, since the model takes its mass and permittivity from the study in r²SCAN. In such a compound of Bi, HSE06's gap may be too wide as well as too narrow, and the levels' depths err with it.", "The remaining notes are on the crystal's structure and ground state.", "A real form can lie above another if it is made at high pressure or temperature. DFT can also misrank two forms, as r²SCAN puts rutile above anatase, and hcp Co above bcc.", "With spin–orbit coupling a gap in r²SCAN is usually too narrow, so it needn't be nearer the real one than the gap without."], "caution": "Some of these results are doubtful; see the notes after them.", "structure": {"cell": {"a": 7.851, "c": 5.637}, "sites": [["Bi", "8e", 0.0271, 0.2586, 0.243], ["O", "4d", 0, 0.5, 0.4018], ["O", "8e", 0.1794, 0.2111, 0.5467]], "relaxed_in": "r²SCAN", "starting_structure": "a measured one from the Crystallography Open Database"}, "values": {"host_band_gap_eV": 2.68, "stable_charges": [1, 0], "transition_levels": [{"charges": "+1/0", "above_valence_band_eV": 2.68, "below_conduction_band_eV": 0.0, "kind": "shallow donor"}]}, "ground_state": {"method": "r²SCAN", "program": "our DFT code", "energy_above_hull_meV_per_atom": 8, "magnetic_order": "none"}, "notes_on_the_results": {"notes": ["VASP then ran HSE06 on three of the defect's structures and on the perfect cell, with the atoms held. Those are the states that were stable in r²SCAN or might become so, and the hybrid hasn't tested any other charge. The valence-band top is the perfect cell's highest level, moved by r²SCAN's step from its k-point to the true top, and the gap of 2.7 eV is HSE06's by our DFT code. These values leave out spin–orbit coupling, which narrows the ground state's gap by 0.17 eV.", "As the Fermi level rises through the gap, the defect's charge goes from +1 to 0. (+1/0) is shallow: no deeper state of its electron was found, and a hydrogen-like model with a calculated band mass of 0.35 free-electron masses binds it by under 0.01 eV. No negative state was found to be stable in the gap (though the crossing (+1/−1) lies only 0.35 eV inside the conduction band).", "Counting from the valence-band top, the study from r²SCAN's energies, in the same gap, has (+1/0) shallow, under 0.01 eV from the conduction-band bottom by a hydrogen-like model.", "At a charge of +1, it has 1 O at 0.98 Å.", "In HSE06 some of the charge is in a band at a charge of 0, so that state is left out.", "These further numbers aren't settled. A state at a charge of 0 isn't counted, since some of the charge is in a band. If it is counted, then by HSE06's own states, at +1, 0 and −1, (+1/0) lies 0.49 eV inside the conduction band. The energy of so spread an electron depends on the cell. At its one k-point, the perfect crystal's lowest empty level lies 0.61 eV above the conduction-band bottom, and the electron gains up to 0.13 eV by exchange with itself.", "The remaining notes are on the crystal's structure and ground state.", "The crystal lies 8 meV per atom above another structure of this formula, a measured one (COD 1526458) in space group P2_1/c.", "Without spin–orbit coupling, a wide gap in r²SCAN of an oxide of Bi is typically within about 10% of the measured edge of absorption."]}, "run_times": {"this_property": ["Our DFT code, r²SCAN single point (20 atoms, 24 k-points): 14 s on 4 vCPUs (AMD EPYC).", "Our DFT code, HSE06 single point (20 atoms, 36 k-points): 66 s on 16 vCPUs (AMD EPYC).", "Our DFT code, r²SCAN single point with band energies (20 atoms, 54 k-points, bands at 4 k-points): 16 s on 4 vCPUs (AMD EPYC).", "Our DFT code, r²SCAN DFPT Γ-point phonons, permittivity and Born charges with their ground state (20 atoms, 48 k-points, further k-points of its own for the field's response): 80 s on 16 vCPUs (AMD EPYC).", "pydefect, finite-size charge corrections, 15 runs: 2 to 3 s each on 4 vCPUs, summing to 31 s.", "Its runs, timed or not, include those on the perfect crystal, and the semilocal search for the defect's structures."]}}